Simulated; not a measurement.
{"material": "amorphous SiO₂/largely crystalline HfO₂ with an oxide layer of 75% Al and 25% Ag", "family": "dipole layers between amorphous silica and largely crystalline hafnia", "design": {"dopant": "Al", "codopant": "Ag", "share": 25}, "added_cations_1e14_per_cm2": {"Ag": 1.81, "Al": 5.44}, "method": "Learned potentials made this structure. NEP89 quenched the two films, and PET-MAD relaxed them, and then, with every mass set to 25 u, melted the middle of the stack at 5000 K, held it at 3200 K for 4.5 ps, cooled it to 1400 K in 9 ps and then to 100 K, and relaxed it. r²SCAN at 500 eV (PAW, Γ point, dipole correction) then relaxed it for up to 12 steps, towards 0.12 eV/Å. Atoms tagged 0 stayed where the potentials put them, and those tagged 2 moved as one body. The undoped stacks' and crystalline oxides' values were calculated beforehand in the DFT code, with the same PAW files. A threshold shift is the vacuum step of a blank, which is the same stack with a layer of HfO₂, less this stack's.", "check_against_measurements": "This method missed its check: for six elements, differences between mean shifts were 0.32 V off, where 0.25 was allowed and predicting no change gives 0.44. That supports a large change's direction, and not its size. The other quantities are unchecked. No measured shift was compared for Ag. Measured with Al alone, in other stacks: +40 mV for each 10¹⁴/cm² (Suarez-Segovia et al., IEEE Electron Device Letters), and +0.12 V for 0.56 nm of its oxide (Zheng et al., IEEE Transactions on Electron Devices, 2022).", "limits": "There is no silicon channel, gate metal or fixed charge, and the layer was put at the interface by hand. The potentials have no explicit long-range electrostatics. PET-MAD's energies favour large dipoles more than r²SCAN's do, so it probably exaggerates differences between layers. The slab's free faces can set its gap. The melt's height is fixed by an assumed volume for each oxide, which the added thickness mostly repeats.", "note": "This is one small glass. Its step scatters from glass to glass by 0.6 to 1.2 V, depending on the layer, so only the mean of many is a prediction. A state's shares are as the DFT code divides it among the atoms, and another division would give other shares.", "zero_of_the_shifts": "The blank only adds HfO₂ to HfO₂, which should shift nothing, yet its vacuum step lies 0.26 ± 0.05 V from that of the stack with no layer, for an unknown cause. So the zero of these shifts is unsure by about that much, and those from the blank were mostly more negative than the measured ones.", "threshold_shift_of_all_cells_V": {"mean": -0.353, "standard_error": 0.078, "cells": 125, "mean_from_the_stack_with_no_layer": -0.095}, "r2SCAN": {"vacuum_step_hafnia_less_silica_eV": -1.231, "slab_gap_eV": 3.729, "highest_filled_state_shares": {"O": 0.4, "Si": 0.0, "Hf": 0.03, "Al": 0.01, "Ag": 0.57}, "lowest_empty_state_shares": {"O": 0.51, "Si": 0.01, "Hf": 0.2, "Al": 0.05, "Ag": 0.22}, "threshold_shift_V": -0.446, "largest_force_left_eV_per_angstrom": 0.337, "dopants": {"Ag": {"effective_coordination_number": 3.18, "oxygen_bond_angstrom": 2.348, "share_of_its_oxygens_on_Si": 0.25, "share_of_its_oxygens_on_Hf": 0.62}, "Al": {"effective_coordination_number": 4.05, "oxygen_bond_angstrom": 1.792, "share_of_its_oxygens_on_Si": 0.18, "share_of_its_oxygens_on_Hf": 0.77}}, "Si_O_Si_bridges": 45, "oxygens_on_one_Si": 6, "O_O_bonds": 0}, "structure_from_the_learned_potentials": {"cell_angstrom": [10.5, 10.5, 28.0], "elements": "O O O O Si O O Si Si Si O O Si O O O O Si Si O O O O O Si Si O Si O O O O O Si Si Si O Si Si Si Si O O O O O O Si O O O O O O O O O O Si Si Si O O Si O O Si O O O Si O O O Hf O O Hf O O O Hf O O Hf O Hf Hf O O O O Hf Hf Hf O O O Hf Hf O O O O O O O Hf Hf Hf Hf O O Hf Hf O O O O Hf O O Hf Hf O Hf O Hf O O O Hf O O O O O O Hf O O O O O Al Al O O Al Al Al O O O O Ag Al Ag O O O O", "tags": "010010111110011101101110100110101000000001110010011010100001000001101110212112121222212221121112211222222211111112221111121121121212121222221211111111111111111111", "positions_angstrom": [[6.782, 2.084, 7.245], [9.716, 8.289, 10.222], [2.41, 1.189, 8.042], [6.141, 0.869, 5.005], [1.768, 6.727, 11.608], [6.708, 7.78, 6.274], [5.239, 7.434, 12.026], [10.44, 0.729, 11.218], [10.293, 5.137, 9.554], [6.866, 7.561, 12.25], [2.196, 3.489, 11.811], [4.824, 8.987, 5.126], [7.979, 6.825, 6.692], [4.705, 2.338, 11.714], [5.103, 5.921, 9.603], [0.829, 5.941, 10.532], [10.348, 5.186, 7.927], [2.529, 0.304, 9.444], [8.529, 7.346, 9.648], [9.706, 1.882, 7.648], [1.387, 0.736, 10.507], [7.113, 6.039, 12.889], [8.839, 5.764, 9.914], [5.014, 4.557, 7.442], [5.219, 0.941, 10.97], [10.426, 5.354, 6.312], [1.465, 5.712, 5.86], [0.551, 3.494, 11.746], [2.23, 9.284, 9.002], [2.702, 5.34, 8.137], [10.475, 3.655, 10.225], [10.083, 3.88, 5.755], [0.036, 2.005, 12.236], [9.359, 0.531, 8.482], [7.016, 2.098, 5.632], [4.957, 0.007, 5.733], [5.346, 5.989, 5.184], [6.513, 0.741, 8.102], [1.21, 9.049, 7.766], [5.143, 7.518, 5.793], [9.977, 2.309, 6.101], [7.302, 7.695, 10.661], [10.002, 10.008, 12.177], [10.433, 4.437, 12.881], [9.336, 6.486, 5.816], [7.905, 10.429, 8.121], [3.89, 0.318, 10.272], [2.366, 6.455, 7.01], [0.948, 1.643, 5.766], [7.167, 8.7, 13.321], [6.155, 1.163, 9.638], [7.331, 5.355, 6.881], [1.244, 8.221, 11.849], [8.602, 1.874, 5.292], [3.759, 3.675, 9.731], [1.222, 7.476, 7.556], [6.362, 3.542, 5.232], [3.753, 7.246, 6.656], [2.174, 0.802, 6.446], [4.581, 6.343, 11.08], [5.979, 4.816, 6.162], [10.334, 9.829, 8.041], [5.356, 10.391, 7.331], [4.13, 4.898, 8.758], [1.809, 9.721, 6.418], [3.112, 6.821, 10.754], [3.741, 3.548, 11.339], [3.577, 0.885, 5.626], [9.356, 0.898, 10.048], [4.567, 4.891, 11.955], [10.147, 8.436, 11.797], [8.545, 7.534, 8.011], [7.621, 5.636, 21.168], [7.551, 4.655, 17.298], [2.369, 6.755, 21.465], [2.324, 7.08, 19.398], [9.54, 4.336, 18.696], [9.371, 1.504, 21.466], [7.496, 7.2, 17.321], [7.619, 8.162, 20.976], [5.846, 10.245, 15.357], [4.119, 4.172, 22.565], [4.111, 2.915, 20.982], [5.869, 8.128, 22.928], [2.369, 1.506, 21.466], [9.207, 7.028, 19.293], [5.871, 6.754, 21.46], [4.118, 9.421, 22.563], [2.372, 5.321, 22.995], [2.402, 1.794, 19.259], [9.446, 9.465, 19.416], [0.616, 8.162, 20.979], [7.621, 8.464, 18.89], [2.122, 0.834, 17.391], [4.263, 3.004, 18.821], [5.872, 5.32, 22.988], [0.617, 2.912, 20.984], [5.644, 9.434, 18.461], [6.098, 0.467, 17.204], [5.87, 1.504, 21.465], [9.37, 2.876, 22.936], [2.367, 8.128, 22.934], [5.869, 0.068, 22.991], [2.37, 0.07, 22.992], [4.119, 0.389, 21.173], [7.619, 2.912, 20.981], [3.935, 6.745, 17.5], [7.621, 3.176, 18.727], [5.788, 5.67, 17.556], [0.705, 3.269, 18.919], [4.086, 8.184, 18.899], [2.314, 4.424, 18.685], [2.648, 1.694, 15.577], [0.619, 9.417, 22.563], [7.62, 9.416, 22.562], [9.37, 0.067, 22.993], [0.656, 2.181, 17.323], [9.479, 5.981, 15.483], [5.875, 7.011, 19.321], [0.691, 8.451, 18.852], [0.617, 6.91, 17.596], [7.62, 0.387, 21.174], [5.753, 4.637, 13.981], [9.011, 5.571, 13.697], [9.369, 8.125, 22.931], [9.165, 5.983, 17.458], [4.46, 4.014, 17.062], [7.621, 4.17, 22.561], [5.861, 4.294, 19.132], [9.368, 5.319, 22.99], [5.992, 1.758, 19.229], [0.62, 4.169, 22.568], [2.612, 9.486, 18.39], [5.868, 2.88, 22.933], [2.059, 6.087, 13.049], [0.62, 0.386, 21.173], [0.622, 5.634, 21.174], [2.368, 2.879, 22.938], [9.372, 6.753, 21.461], [4.111, 8.164, 20.979], [9.273, 1.757, 19.252], [4.119, 5.638, 21.174], [4.246, 1.491, 17.351], [7.406, 2.099, 16.915], [9.435, 0.29, 18.242], [4.022, 2.862, 15.706], [5.694, 5.877, 15.43], [0.405, 10.118, 17.494], [2.421, 5.246, 14.486], [2.246, 5.961, 17.68], [7.394, 2.439, 15.114], [3.705, 4.096, 14.343], [7.731, 3.994, 14.276], [7.925, 10.121, 17.612], [5.643, 2.766, 14.925], [5.824, 8.059, 15.443], [6.714, 10.385, 13.714], [1.126, 1.751, 14.159], [7.863, 1.095, 14.175], [9.43, 7.32, 12.693], [5.875, 0.162, 12.172], [1.94, 5.352, 16.063]]}, "structure_after_r2SCAN": {"cell_angstrom": [10.5, 10.5, 28.0], "elements": "O O O O Si O O Si Si Si O O Si O O O O Si Si O O O O O Si Si O Si O O O O O Si Si Si O Si Si Si Si O O O O O O Si O O O O O O O O O O Si Si Si O O Si O O Si O O O Si O O O Hf O O Hf O O O Hf O O Hf O Hf Hf O O O O Hf Hf Hf O O O Hf Hf O O O O O O O Hf Hf Hf Hf O O Hf Hf O O O O Hf O O Hf Hf O Hf O Hf O O O Hf O O O O O O Hf O O O O O Al Al O O Al Al Al O O O O Ag Al Ag O O O O", "tags": "010010111110011101101110100110101000000001110010011010100001000001101110212112121222212221121112211222222211111112221111121121121212121222221211111111111111111111", "positions_angstrom": [[6.782, 2.084, 7.245], [9.673, 8.369, 10.184], [2.41, 1.189, 8.042], [6.141, 0.869, 5.005], [1.797, 6.876, 11.423], [6.708, 7.78, 6.274], [5.194, 7.517, 11.951], [10.362, 0.732, 11.221], [10.293, 5.189, 9.545], [6.824, 7.563, 12.116], [2.218, 3.324, 11.664], [4.824, 8.987, 5.126], [7.979, 6.825, 6.692], [4.837, 2.45, 11.671], [5.096, 5.963, 9.538], [0.869, 6.068, 10.364], [10.348, 5.186, 7.927], [2.482, 0.332, 9.457], [8.521, 7.383, 9.627], [9.706, 1.882, 7.648], [1.294, 0.725, 10.481], [7.069, 6.015, 12.638], [8.844, 5.81, 9.943], [5.014, 4.557, 7.442], [5.21, 1.007, 10.93], [10.426, 5.354, 6.312], [1.465, 5.712, 5.86], [0.611, 3.405, 11.751], [2.234, 9.308, 8.996], [2.702, 5.34, 8.137], [10.441, 3.752, 10.309], [10.083, 3.88, 5.755], [-0.071, 2.014, 12.213], [9.359, 0.531, 8.482], [7.016, 2.098, 5.632], [4.957, 0.007, 5.733], [5.346, 5.989, 5.184], [6.513, 0.741, 8.102], [1.21, 9.049, 7.766], [5.143, 7.518, 5.793], [9.977, 2.309, 6.101], [7.236, 7.749, 10.537], [9.918, 10.016, 12.195], [10.768, 4.396, 13.002], [9.336, 6.486, 5.816], [7.905, 10.429, 8.121], [3.817, 0.459, 10.315], [2.366, 6.455, 7.01], [0.948, 1.643, 5.766], [7.232, 8.677, 13.172], [6.126, 1.2, 9.601], [7.331, 5.355, 6.881], [1.23, 8.337, 11.755], [8.602, 1.874, 5.292], [3.783, 3.634, 9.667], [1.222, 7.476, 7.556], [6.362, 3.542, 5.232], [3.753, 7.246, 6.656], [2.174, 0.802, 6.446], [4.525, 6.47, 10.965], [5.979, 4.816, 6.162], [10.334, 9.829, 8.041], [5.356, 10.391, 7.331], [4.13, 4.898, 8.758], [1.809, 9.721, 6.418], [3.124, 7.054, 10.545], [3.754, 3.556, 11.277], [3.577, 0.885, 5.626], [9.288, 0.908, 10.043], [4.473, 4.989, 11.79], [10.127, 8.465, 11.75], [8.545, 7.534, 8.011], [7.352, 5.637, 20.672], [7.284, 4.65, 16.872], [2.1, 6.756, 20.968], [2.059, 7.079, 18.908], [9.283, 4.315, 18.265], [9.102, 1.505, 20.97], [7.251, 7.2, 16.867], [7.35, 8.164, 20.48], [5.681, 10.252, 15.028], [3.85, 4.173, 22.068], [3.842, 2.916, 20.485], [5.6, 8.129, 22.431], [2.1, 1.508, 20.97], [8.962, 7.024, 18.83], [5.602, 6.755, 20.963], [3.85, 9.422, 22.066], [2.103, 5.322, 22.498], [2.105, 1.781, 18.738], [9.208, 9.444, 18.928], [0.347, 8.163, 20.482], [7.357, 8.465, 18.41], [1.858, 0.808, 16.842], [3.954, 3.019, 18.33], [5.604, 5.321, 22.492], [0.348, 2.914, 20.487], [5.385, 9.432, 18.071], [5.833, 0.496, 16.884], [5.601, 1.506, 20.968], [9.101, 2.878, 22.44], [2.098, 8.13, 22.438], [5.6, 0.07, 22.495], [2.102, 0.072, 22.496], [3.85, 0.391, 20.676], [7.35, 2.913, 20.484], [3.642, 6.72, 16.996], [7.356, 3.193, 18.309], [5.51, 5.652, 17.117], [0.444, 3.23, 18.414], [3.802, 8.159, 18.403], [2.056, 4.405, 18.218], [2.331, 1.634, 15.083], [0.35, 9.418, 22.067], [7.351, 9.418, 22.065], [9.101, 0.068, 22.496], [0.336, 2.166, 16.787], [9.226, 5.968, 15.109], [5.587, 6.994, 18.824], [0.443, 8.436, 18.346], [0.365, 6.886, 17.106], [7.351, 0.388, 20.678], [5.579, 4.588, 13.668], [8.953, 5.451, 13.373], [9.1, 8.127, 22.434], [8.892, 5.967, 17.066], [4.201, 3.991, 16.587], [7.352, 4.172, 22.065], [5.567, 4.28, 18.686], [9.1, 5.321, 22.494], [5.719, 1.743, 18.76], [0.351, 4.17, 22.071], [2.357, 9.462, 17.837], [5.6, 2.881, 22.436], [2.148, 6.149, 12.783], [0.351, 0.387, 20.677], [0.353, 5.636, 20.678], [2.099, 2.88, 22.442], [9.103, 6.754, 20.965], [3.842, 8.166, 20.482], [9.037, 1.74, 18.784], [3.85, 5.639, 20.677], [3.976, 1.494, 16.867], [7.206, 2.09, 16.566], [9.178, 0.276, 17.775], [3.765, 2.742, 15.249], [5.475, 5.891, 15.029], [0.122, 10.102, 16.972], [1.978, 4.94, 13.987], [1.973, 5.905, 17.137], [7.221, 2.429, 14.803], [3.494, 3.991, 13.927], [7.615, 3.913, 13.902], [7.659, 10.12, 17.178], [5.483, 2.711, 14.579], [5.382, 8.08, 15.029], [6.726, 10.328, 13.557], [-0.357, 1.419, 14.716], [7.906, 1.047, 14.021], [9.474, 7.243, 12.547], [5.888, 0.162, 12.062], [1.621, 5.164, 15.609]]}, "run_times": ["melt and quench of 2 cells with the learned potential PET-MAD, 64 runs (162 atoms): 2,179 to 6,500 s each on 4 vCPUs (AMD EPYC, Intel Xeon).", "r²SCAN relaxation, 127 runs (162 atoms): 92 to 948 s each on 16 vCPUs (AMD EPYC, Intel Xeon).", "HSE06 single point, 4 runs (162 atoms): 328 to 1,134 s each on 16 vCPUs (AMD EPYC, Intel Xeon)."]}